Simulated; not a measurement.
{"formula": "Al2O3", "space_group": "Pnnm", "property": "spin–orbit splittings at the band edges", "method": {"name": "r²SCAN with spin–orbit coupling", "program": "dft", "known_error": "In our tests on 11 semiconductors with no atom heavier than tellurium, r²SCAN's split-off energies were typically 5% under the measured ones (in Carrier and Wei, arXiv:cond-mat/0403409), while its gaps are usually too narrow, and its spin splittings have had only one test against measurement (Sakano et al., arXiv:1205.3005)."}, "notes": ["The bands, and so the gap, were made self-consistent with spin–orbit coupling, with no atom moved.", "The crystal has an inversion, which with time reversal keeps every level twofold, so no band's spins are split.", "The remaining notes are on the crystal's structure and ground state.", "The gap in r²SCAN is typically 20 to 30% too narrow, by our tests."], "values": {"r²SCAN_gap_without_the_coupling_eV": 4.12, "r²SCAN_gap_with_the_coupling_eV": 4.12, "valence_top_at": "Γ", "conduction_bottom_at": "Γ", "valence_spin_splitting_meV": 0, "valence_spin_splitting_coefficient_α_eV_Å": 0, "conduction_spin_splitting_meV": 0, "conduction_spin_splitting_coefficient_α_eV_Å": 0}, "measured": ["Measured on Al2O3 (phase not stated): band gap 8.8 eV.", "Measured on Al2O3 (phase not stated): band gap 8.7 eV (approximate value).", "Measured on Al2O3 (sapphire, R-3c): band gap 9.0 eV (300 K)."], "structure": {"cell": {"a": 4.629, "b": 9.611, "c": 2.996}, "sites": [["Al", "4g", 0.0849, 0.1692, 0], ["O", "2a", 0, 0, 0], ["O", "4g", 0.2328, 0.7226, 0]], "relaxed_in": "r²SCAN", "starting_structure": "a calculated one from the Alexandria database"}, "ground_state": {"method": "r²SCAN", "program": "dft", "energy_above_hull_meV_per_atom": 134, "magnetic_order": "none"}, "notes_on_the_results": {"notes": ["Without the coupling, neither edge is a threefold level that lies clear of the other bands, so no split-off energy is given.", "The remaining notes are on the crystal's structure and ground state.", "The crystal lies 134 meV per atom above another structure of this formula, a measured one (COD 2300448) in space group R-3c."]}, "run_times": {"this_property": ["r²SCAN+SOC single point with band energies (10 atoms, 64 k-points, with a search for the band edges over many further k-points): 6 s on 16 vCPUs (Intel Xeon)."]}}